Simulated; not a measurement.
{"formula": "Ba2V2Te2O11", "space_group": "P2_1/m", "property": "electronic permittivity and Born charges", "method": {"name": "HSE06 perturbation theory, with the ions held, on the structure from r²SCAN", "program": "dft", "known_error": "In our tests of HSE06 on 19 crystals without moments, the electronic permittivity was typically 2% from the measured one, and at worst 35% too low."}, "notes": ["The indices and the reflectance, at normal incidence, hold well below the gap and above the vibrations, and the polarisability is by Clausius and Mossotti's relation. A single permittivity is a mean over directions, and the single index and the reflectance follow from the mean electronic permittivity. The principal indices are listed lowest first, and the birefringence is their spread.", "Tensors have x along a and y in the plane of a and b, and a Born tensor is that of the atom at its site's listed position, with a row for each direction of the field. An element's sites are numbered in the structure's order.", "The structure's stability wasn't tested in HSE06.", "The values leave out spin–orbit coupling.", "The remaining notes are on the crystal's structure and ground state.", "In our tests on thirteen oxides of pentavalent V, the gap in r²SCAN was from 13% narrower than the measured one to 30% wider, and more often wider."], "structure": {"cell": {"a": 7.525, "b": 7.684, "c": 9.629, "beta": 93.81}, "sites": [["Ba", "2e", 0.1313, 0.25, 0.3556], ["Ba", "2e", 0.8662, 0.25, 0.9275], ["V", "2e", 0.3887, 0.25, 0.0754], ["V", "2e", 0.6854, 0.25, 0.5131], ["Te", "4f", 0.289, 0.0359, 0.7382], ["O", "2e", 0.1959, 0.25, 0.6464], ["O", "2e", 0.3385, 0.25, 0.8896], ["O", "2e", 0.4846, 0.25, 0.4346], ["O", "2e", 0.6145, 0.25, 0.1175], ["O", "2e", 0.6787, 0.25, 0.6832], ["O", "4f", 0.082, 0.5195, 0.8195], ["O", "4f", 0.1949, 0.5676, 0.5507], ["O", "4f", 0.2957, 0.0751, 0.1422]], "relaxed_in": "r²SCAN", "starting_structure": "a measured one from the Crystallography Open Database"}, "values": {"electronic_permittivity": 3.59, "refractive_index": 1.89, "principal_refractive_indices": [1.807, 1.934, 1.939], "birefringence": 0.131, "reflectance_below_the_gap": 0.095, "electronic_polarisability_Å3_per_formula_unit": 30.7, "electronic_permittivity_tensor": [[3.27, 0, -0.02], [0, 3.74, 0], [-0.02, 0, 3.76]], "born_charges_e": [{"site": "Ba1", "mean": 2.86, "tensor": [[3.39, 0, 0.21], [0, 2.23, 0], [0.1, 0, 2.97]]}, {"site": "Ba2", "mean": 3.04, "tensor": [[2.97, 0, -0.46], [0, 2.98, 0], [-0.05, 0, 3.16]]}, {"site": "V1", "mean": 3.59, "tensor": [[3.7, 0, 0.36], [0, 2.8, 0], [0.54, 0, 4.26]]}, {"site": "V2", "mean": 3.61, "tensor": [[2.96, 0, -0.12], [0, 3.81, 0], [-1.17, 0, 4.07]]}, {"site": "Te", "mean": 4.22, "tensor": [[2.58, -0.2, 0.03], [-0.07, 5.64, 0.89], [0.41, 0.88, 4.45]]}, {"site": "O1", "mean": -2.13, "tensor": [[-0.92, 0, -0.1], [0, -3.74, 0], [-0.55, 0, -1.72]]}, {"site": "O2", "mean": -2.72, "tensor": [[-0.82, 0, -0.73], [0, -2.61, 0], [-0.55, 0, -4.72]]}, {"site": "O3", "mean": -1.39, "tensor": [[-2.37, 0, -0.75], [0, -0.77, 0], [-0.53, 0, -1.04]]}, {"site": "O4", "mean": -2.23, "tensor": [[-3.3, 0, -0.62], [0, -1.88, 0], [-0.75, 0, -1.5]]}, {"site": "O5", "mean": -1.87, "tensor": [[-0.88, 0, 0.08], [0, -0.91, 0], [0.11, 0, -3.81]]}, {"site": "O6", "mean": -1.73, "tensor": [[-2.15, 0.04, 0.32], [0.45, -1.57, -0.02], [0.45, 0.01, -1.48]]}, {"site": "O7", "mean": -2.19, "tensor": [[-1.38, -0.54, 0.31], [-0.49, -2.78, 1.62], [0.09, 1.31, -2.41]]}, {"site": "O8", "mean": -1.68, "tensor": [[-1.41, -0.8, 0.39], [-0.85, -2.24, 0.47], [0.47, 0.61, -1.39]]}]}, "ground_state": {"method": "r²SCAN", "program": "dft", "energy_above_hull_meV_per_atom": 2, "magnetic_order": "none"}, "run_times": {"this_property": ["HSE06 single point (34 atoms, 4 k-points): 19 s on 16 vCPUs (AMD EPYC).", "HSE06 DFPT permittivity and Born charges with their ground state (34 atoms, 4 k-points, further k-points of its own for the field's response): 1.7 min on 16 vCPUs (AMD EPYC).", "Together these used 32 vCPU-minutes."]}}